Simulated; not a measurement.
{"formula": "SrAg2Ta2O7", "space_group": "Immm", "property": "lattice thermal conductivity", "of": {"temperature_K": 300}, "method": {"name": "the phonons' Boltzmann equation by relaxation times, with three-phonon and isotope scattering, and wave-like tunnelling between branches, on forces from r²SCAN", "program": "The DFT code and phono3py 4.13, with our own scripts for the force constants", "known_error": "In our tests near 300 K, some in PBEsol, crystals that were too anharmonic for this method or had imaginary modes came out at 0.3 to 4 times the measured value."}, "notes": ["The crystal is taken as perfectly ordered, and any mixing of its elements on one kind of site, as in a solid solution, would usually lower the conductivity, and greatly if their masses differ widely.", "Wavevectors q are in the reciprocal axes of the conventional cell.", "The values leave out spin–orbit coupling.", "The remaining notes are on the crystal's structure and ground state.", "r²SCAN puts Cu's and Ag's filled d levels too high, so such a compound's gap is typically 0.8 to 1.5 eV too narrow, and can close."], "caution": "Some of these results are doubtful; see the notes after them.", "values": {"conductivity_W_per_m_K": null}, "structure": {"cell": {"a": 3.959, "b": 3.968, "c": 21.188}, "sites": [["Ag", "4i", 0, 0, 0.2464], ["Sr", "2b", 0, 0.5, 0.5], ["Ta", "4j", 0.5, 0, 0.4023], ["O", "2d", 0.5, 0, 0.5], ["O", "4i", 0, 0, 0.0884], ["O", "4i", 0, 0, 0.4119], ["O", "4j", 0.5, 0, 0.3127]], "relaxed_in": "r²SCAN", "starting_structure": "a calculated one from the Alexandria database"}, "ground_state": {"method": "r²SCAN", "program": "dft", "energy_above_hull_meV_per_atom": 56, "magnetic_order": "none"}, "notes_on_the_results": {"notes": ["The conductivity isn't settled, since the fitted force constants give imaginary phonons, among them one of 11i cm⁻¹ at q = (1/2, 1/2, 0) (in the Brillouin zone of Immm), moving the atoms mostly along c, with 84% of its kinetic energy on Ag and 14% on O, so the crystal may be unstable at 0 K in this method, though the error from the fit or the k-points can be as large in a soft mode.", "With the imaginary modes simply left out, phono3py gives 1.4 W/(m K) at 300 K, as a mean over directions, with principal values from 0.73 to 1.8. That is by relaxation times and tunnelling, and without four-phonon scattering. It may be far off, and counts as no value. In our test in DFT, five real crystals with modes of up to 110i cm⁻¹ came out at 0.3 to 1.9 times their measured conductivities.", "Its harmonic spectrum, by frozen waves, leaves it unsettled whether any mode is imaginary. The lowest came out at 5i cm⁻¹ at q = (1/2, 1/2, 0)."]}, "run_times": {"this_property": ["Drawing of randomly displaced supercells: 3 s on 4 vCPUs (Intel Xeon).", "r²SCAN single point, 82 runs: from 8 s (60 atoms, 2×2×2 k-mesh) to 33 s (60 atoms, 3×3×3 k-mesh) on 16 vCPUs, summing to 17 min.", "r²SCAN single point, 40 runs: from 15 s (36 atoms, 12 k-points) to 52 s (48 atoms, 2×2×2 k-mesh) on 4 vCPUs, summing to 20 min.", "r²SCAN DFPT permittivity and Born charges with their ground state (12 atoms, 96 k-points, further k-points of its own for the field's response): 37 s on 16 vCPUs (AMD EPYC).", "phono3py, harmonic phonons, after a fit of force constants to given forces (12 atoms, 726 q-points): 64 s on 16 vCPUs (AMD EPYC).", "phono3py, phonon Boltzmann transport by relaxation times with three-phonon scattering, after a fit of force constants to given forces (12 atoms, 726 q-points): 4.1 min on 16 vCPUs (AMD EPYC).", "Together these used 7.4 vCPU-hours."]}}